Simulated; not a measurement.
{"compound": "In2(C5H9O2)2(C4H9)4", "formula": "C26H54In2O4", "g_per_mol": 660.4, "ligands_with_charges_guessed_from_their_bond_lengths": {"C5H9O2": "[O-]CC1CCCO1, bound by 2 O to 2 metal atoms in the start", "C4H9": "[CH2-]C(C)C, bound by 1 C in the start"}, "crystal": "This packing is hypothetical. The start is the measured structure of Al2(C5H9O2)2(C4H9)4 (at 293 K, 2005, doi:10.1021/om0493199; COD 4060161), with its Al replaced by In. A real crystal of the compound, if there is one, may pack or join in another way, which would probably make it less volatile. As it's used here, it's in P-1 and is made of molecules, with 1 C26H54In2O4 in a primitive cell.", "method": "Plane-wave PAW DFT in VASP 6.6.1, at 520 eV, without spin–orbit coupling. rev-vdW-DF2 relaxed the crystal, with its cell and in its starting symmetry unless a mode at Γ proved clearly unstable, and the free molecule. r²SCAN-D4, r²SCAN+rVV10 and, in all but the dearest crystals, PBE0-D4 are single points on those structures. The compound is taken to stay this crystal and to evaporate whole: melting, other crystal forms, the loss of a ligand and decomposition weren't calculated, so a value doesn't show that it can be sublimed. Each molecule is in a cube that keeps it over 9 Å from its images, with a dipole correction. The crystal's k-mesh is 2×2×2 for its energies, in a primitive cell of 9.2×9.8×10.2 Å. PBE0's exact exchange is cut off at 7 Å in both phases. No other size of molecule was tried in the vapour. Every method shares rev-vdW-DF2's harmonic vibrations. The crystal has no thermal expansion or disorder, which overstates the entropy of sublimation and the pressure. The gas is ideal, with one conformer and any mirror image. Above its melting point the real pressure is the liquid's, which is lower. The vibrations come from finite differences, of 0.007 Å in the gas and 0.007 Å in the crystal, in a cell of 258 atoms at one k-point, with Phonopy and no dipole–dipole correction. Imaginary modes count as real, and none as under 8 cm⁻¹. By our own approximation, each group that can turn has a weak further spring, so that its entropy tends to a free rotor's and doesn't grow without limit.", "known_errors": ["In a check against measurements, rev-vdW-DF2 met our marks for enthalpies and temperatures, but missed our mark for changes between like compounds. They're mostly halides, carbonyls, cyclopentadienyls and β-diketonates, with no amide or alkoxide. Some vibrations, single points and gases' shapes were redone after its first scores.", "On 69 measured crystals the enthalpy's mean error was 13% in rev-vdW-DF2, 13% in r²SCAN-D4, 19% in r²SCAN+rVV10 and 11% in PBE0-D4, with biases of +8%, +3%, +17% and +3%. Part of that is the measurements', as two of one compound differ by 13% on average, in the 39 that have several. In rev-vdW-DF2 the change between 92 like pairs was off by 14 kJ/mol (81% of its mean size), with the right sign in 40 of the 53 changes of 10 kJ/mol or more.", "On 29, the kelvins at which a measured pressure is reached were off by 8%, 12%, 8% and 12%, in that order of methods, and the pressures by a mean 1.0, 1.6, 1.0 and 1.7 powers of ten. For the 16 metal-organics, hypothetical packings included, log10 of the calculated pressure over the measured one averaged +1.2, +1.9, +0.1 and +2.4, and 9 M(acac)3's entropies of sublimation were 12 to 20% too high, which r²SCAN+rVV10's high enthalpies offset.", "Hypothetical packings were off by 24% in 25 enthalpies and 15% in 6 temperatures, in rev-vdW-DF2. The worst temperature, ZrBr4's, was off by -44%.", "A second DFT program, our DFT code, repeated 44 early crystals' static energies on the same structures. It differed by a mean 1.5% in r²SCAN+rVV10, but was always lower in rev-vdW-DF2: by 4 to 7% for compounds with carbon, and by up to 18% for halides.", "In small crystals, 680 eV (six tested) or finer grids (five) moved the static energies by 0.6% at most. Another 3 Å on the least vacuum and the mesh's least repeat (eleven) moved them by up to 0.3%, or 2% in SbI3. A larger cell for the vibrations moved six crystals' entropies by up to 1.6%, and their lowest optical modes by up to 7%, but in 39 whose first cell had forces of over 0.04 eV/Å it moved the entropy by up to 6%, and in 17 of those a low mode by 10 to 58%. ", "For a random 30 early molecules of over 35 atoms, a longer search of the gas's shapes, from another seed, gained at most 0.6 kJ/mol (0.3% of the static energy). "], "spin": {"net_unpaired_electrons": "0", "about": "No other spin of the crystal's own molecule was calculated. The monomer's spin was chosen separately."}, "sublimation": [{"change": "In2(C5H9O2)2(C4H9)4, crystal → In2(C5H9O2)2(C4H9)4, gas", "static_energy_kJ_per_mol": {"rev-vdW-DF2": 170.1, "r²SCAN-D4": 148.9, "r²SCAN+rVV10": 174.2, "PBE0-D4": 143.9, "range": "30.3 kJ/mol, 19% of their mean size"}, "enthalpy_at_298_K_kJ_per_mol": {"rev-vdW-DF2": 167.3, "r²SCAN-D4": 146.2, "r²SCAN+rVV10": 171.4, "PBE0-D4": 141.2, "range": "30.2 kJ/mol, 19% of their mean size"}, "entropy_at_298_K_and_1_bar_J_per_mol_K": 296, "zero_point_change_kJ_per_mol": -3.7}, {"change": "1/2 In2(C5H9O2)2(C4H9)4, crystal → InC13H27O2 (the monomer), gas", "static_energy_kJ_per_mol": {"rev-vdW-DF2": 165.7, "r²SCAN-D4": 159.7, "r²SCAN+rVV10": 174.6, "PBE0-D4": 155.8, "range": "18.8 kJ/mol, 11% of their mean size"}, "enthalpy_at_298_K_kJ_per_mol": {"rev-vdW-DF2": 161.0, "r²SCAN-D4": 155.1, "r²SCAN+rVV10": 169.9, "PBE0-D4": 151.1, "range": "18.8 kJ/mol, 12% of their mean size"}, "entropy_at_298_K_and_1_bar_J_per_mol_K": 253, "zero_point_change_kJ_per_mol": -3.8}], "vapour_pressure_over_the_crystal": {"°C": [25, 150, 200, 250], "log10_Pa": {"r²SCAN-D4": [-5.1, 2.4, 4.3, 5.8], "r²SCAN+rVV10": [-9.6, -0.7, 1.5, 3.3], "PBE0-D4": [-4.3, 3.0, 4.8, 6.3]}, "K_at_which_it_is_133_Pa_(1_Torr)": {"rev-vdW-DF2": 478, "r²SCAN-D4": 417, "r²SCAN+rVV10": 490, "PBE0-D4": 403, "range": "87 K, 19% of their mean size"}, "share_of_the_molecules_there": {"In2(C5H9O2)2(C4H9)4": {"rev-vdW-DF2": 0.97, "r²SCAN-D4": 1.0, "r²SCAN+rVV10": 0.99, "PBE0-D4": 1.0}, "InC13H27O2 (the monomer)": {"rev-vdW-DF2": 0.027, "r²SCAN-D4": 0.00044, "r²SCAN+rVV10": 0.0081, "PBE0-D4": 0.00029}}}, "parts_of_the_first_static_energy_kJ_per_mol": {"parting_the_rigid_molecules_in_rev-vdW-DF2": 175.9, "their_relaxing_in_the_gas_in_rev-vdW-DF2": -5.8, "the_D4_term_of_r²SCAN-D4": 102.7, "the_D4_term_of_PBE0-D4": 161.3}, "in_rev-vdW-DF2": {"mean_bonds_Å": {"relaxed_crystal": {"In–O": 2.349, "In–C": 2.185}, "gas": {"In–O": 2.376, "In–C": 2.184}}, "crystal": {"density_g_per_cm3": 1.459, "short_contacts_between_molecules_Å": {"H···H": 2.12, "C···H": 2.92, "O···H": 2.8}, "lowest_optical_modes_at_Γ_cm-1": "27 42 52 53 56 58 59 69 70 71 73 83", "space_group": "P-1", "hall_symbol": "-P 1", "cell_Å_and_degrees": [9.221, 9.751, 10.211, 84.434, 67.899, 62.513], "fractional_sites": "In 0.6924 0.9976 0.0053; O 0.7722 0.1797 0.8222; O 0.5088 0.0906 0.8938; C 0.5072 0.2280 0.4421; C 0.7556 0.9667 0.3248; C 0.8875 0.7690 0.6711; C 0.0893 0.5283 0.7504; C 0.7803 0.3167 0.8542; C 0.4836 0.2327 0.8348; C 0.7848 0.3998 0.7201; C 0.6484 0.3800 0.6828; C 0.6604 0.2245 0.7387; C 0.5822 0.1009 0.3236; C 0.9207 0.6840 0.7990; C 0.6050 0.1667 0.1787; C 0.9311 0.7834 0.8992; H 0.4891 0.1817 0.5468; H 0.3783 0.3227 0.4475; H 0.5977 0.2789 0.4228; H 0.8606 0.0028 0.2935; H 0.8028 0.8671 0.2500; H 0.7404 0.9246 0.4310; H 0.7617 0.8768 0.7051; H 0.8832 0.6958 0.5981; H 0.9943 0.8002 0.6107; H 0.0865 0.4540 0.6773; H 0.1093 0.4635 0.8420; H 0.2057 0.5480 0.6943; H 0.8982 0.2773 0.8799; H 0.6621 0.3886 0.9477; H 0.3999 0.2613 0.7717; H 0.4157 0.3313 0.9186; H 0.9172 0.3397 0.6365; H 0.7522 0.5221 0.7357; H 0.5150 0.4755 0.7380; H 0.6751 0.3802 0.5684; H 0.7286 0.1299 0.6530; H 0.4862 0.0550 0.3462; H 0.8084 0.6590 0.8584; H 0.6995 0.2143 0.1534; H 0.4785 0.2633 0.1806; H 0.0381 0.8149 0.8413; H 0.9661 0.7148 0.9852"}, "gas": {"In2(C5H9O2)2(C4H9)4": {"search": "The learned potential OrbMol-v2 relaxed 40 shaken starts, with any groups turned, and no other isomer tried. DFT relaxed the shape that it has in the crystal's start, and the potential's lowest. They ended within 0.3 kJ/mol.", "ligand_atoms_at_bonding_distance": "In has 2 C and 3 O (×2)", "dipole_D": 0.0, "symmetry_within_0.3_Å": {"symmetry_number": 1}, "lowest_modes_cm-1": "21 27 30 33 37 38 41 42 47 53 53 59", "structure_Å": "In 1.725 0.238 -0.332; In -1.725 -0.238 0.332; O 2.771 1.399 1.819; O -2.771 -1.399 -1.819; O 0.182 0.660 1.177; O -0.182 -0.660 -1.177; C 2.882 -4.122 -0.040; C 2.902 -2.603 -2.048; C 1.137 3.882 -0.429; C 0.766 3.812 -2.915; C -2.882 4.122 0.040; C -2.902 2.603 2.048; C -1.137 -3.882 0.429; C -0.766 -3.812 2.915; C 3.960 0.944 2.504; C -3.960 -0.944 -2.504; C 0.600 0.568 2.519; C -0.600 -0.568 -2.519; C 3.861 1.576 3.884; C -3.861 -1.576 -3.884; C 2.360 1.434 4.182; C -2.360 -1.434 -4.182; C 1.700 1.582 2.803; C -1.700 -1.582 -2.803; C 2.363 -2.803 -0.628; C 0.857 2.977 -1.631; C -2.363 2.803 0.628; C -0.857 -2.977 1.631; C 2.715 -1.615 0.275; C 1.923 1.879 -1.756; C -2.715 1.615 -0.275; C -1.923 -1.879 1.756; H 2.605 -4.984 -0.670; H 2.472 -4.293 0.968; H 3.983 -4.104 0.044; H 4.002 -2.501 -2.037; H 2.490 -1.690 -2.512; H 2.649 -3.454 -2.700; H 1.172 3.301 0.505; H 0.365 4.661 -0.322; H 2.112 4.385 -0.550; H -0.009 4.594 -2.834; H 0.523 3.180 -3.785; H 1.729 4.310 -3.121; H -2.605 4.984 0.670; H -2.472 4.293 -0.968; H -3.983 4.104 -0.044; H -4.002 2.501 2.037; H -2.490 1.690 2.512; H -2.649 3.454 2.700; H -1.172 -3.301 -0.505; H -0.365 -4.661 0.322; H -2.112 -4.385 0.550; H 0.009 -4.594 2.834; H -0.523 -3.180 3.785; H -1.729 -4.310 3.121; H 4.824 1.272 1.909; H 3.964 -0.161 2.565; H -4.824 -1.272 -1.909; H -3.964 0.161 -2.565; H -0.245 0.768 3.213; H 0.986 -0.449 2.764; H 0.245 -0.768 -3.213; H -0.986 0.449 -2.764; H 4.148 2.638 3.833; H 4.498 1.078 4.629; H -4.148 -2.638 -3.833; H -4.498 -1.078 -4.629; H 2.146 0.433 4.594; H 1.992 2.181 4.898; H -2.146 -0.433 -4.594; H -1.992 -2.181 -4.898; H 1.307 2.601 2.635; H -1.307 -2.601 -2.635; H 1.263 -2.872 -0.698; H -0.132 2.502 -1.475; H -1.263 2.872 0.698; H 0.132 -2.502 1.475; H 3.809 -1.461 0.292; H 2.404 -1.816 1.316; H 2.933 2.318 -1.684; H 1.860 1.393 -2.746; H -3.809 1.461 -0.292; H -2.404 1.816 -1.316; H -2.933 -2.318 1.684; H -1.860 -1.393 2.746"}, "InC13H27O2 (the monomer)": {"search": "The learned potential OrbMol-v2 relaxed 48 shaken starts, with its groups turned and its ligands swung about the metal. DFT relaxed the shape that it has in the crystal's start, and the potential's lowest. The second ended lower, by 9.3 kJ/mol.", "net_unpaired_electrons": 0, "ligand_atoms_at_bonding_distance": "In has 2 C and 2 O", "dipole_D": 4.11, "symmetry_within_0.3_Å": {"symmetry_number": 1, "is_chiral": true}, "lowest_modes_cm-1": "18 27 41 45 50 60 86 98 101 118 125 142", "structure_Å": "In -0.259 0.445 0.338; O -1.741 -0.124 -1.032; O 0.808 -1.268 -0.991; C 2.983 1.828 0.725; C 1.250 3.360 1.717; C -3.054 -0.396 2.278; C -1.867 -2.502 1.573; C -1.162 -0.540 -2.235; C 2.126 -1.207 -1.591; C 2.081 -2.263 -2.684; C 0.663 -2.074 -3.243; C -0.175 -1.689 -2.021; C 1.855 2.815 0.420; C -1.818 -1.276 2.489; C 0.787 2.195 -0.485; C -0.524 -0.478 2.305; H 3.773 2.291 1.337; H 3.449 1.451 -0.200; H 2.596 0.957 1.287; H 0.829 2.540 2.325; H 0.439 4.076 1.510; H 2.009 3.872 2.330; H -3.025 0.496 2.924; H -3.980 -0.948 2.505; H -3.115 -0.065 1.226; H -1.928 -2.183 0.519; H -2.752 -3.123 1.790; H -0.971 -3.132 1.698; H -1.943 -0.893 -2.942; H -0.611 0.282 -2.758; H 2.858 -1.399 -0.793; H 2.304 -0.199 -2.009; H 2.196 -3.265 -2.243; H 2.868 -2.123 -3.440; H 0.649 -1.251 -3.979; H 0.277 -2.976 -3.737; H -0.701 -2.551 -1.578; H 2.307 3.675 -0.118; H -1.840 -1.638 3.538; H 1.222 1.878 -1.448; H -0.004 2.927 -0.721; H 0.363 -1.118 2.457; H -0.459 0.338 3.045"}}}, "run_times": ["r²SCAN single point on a molecule, to choose its spin, in VASP (86 atoms): 74 s on 32 vCPUs (Intel Xeon).", "rev-vdW-DF2 relaxation of a crystal and its cell in VASP (86 atoms): 1,474 s on 16 vCPUs (AMD EPYC).", "rev-vdW-DF2 force constants of a crystal by finite differences in VASP, 9 runs (258 atoms): 2,380 to 3,697 s each on 32 vCPUs (AMD EPYC, Intel Xeon).", "phonons and free energies from the force constants, in Phonopy (86 atoms): 3 s on 4 vCPUs (Intel Xeon).", "single points on a crystal, up to r²SCAN+rVV10, in VASP (86 atoms): 414 s on 16 vCPUs (AMD EPYC).", "single points on a crystal, up to PBE0, in VASP (86 atoms): 3,094 s on 16 vCPUs (AMD EPYC).", "rev-vdW-DF2 single point on a molecule in its crystal's shape, in VASP (86 atoms): 142 s on 32 vCPUs (AMD EPYC).", "a search of a molecule's shapes, with the learned potential OrbMol-v2, 3 runs (43 to 86 atoms): 111 to 340 s each on 8 vCPUs (Intel Xeon).", "rev-vdW-DF2 relaxation of a molecule in VASP, 2 runs (86 atoms): 595 to 1,070 s each on 32 vCPUs (AMD EPYC).", "rev-vdW-DF2 force constants of a molecule by finite differences in VASP, 12 runs (86 atoms): 1,277 to 2,345 s each on 32 vCPUs (AMD EPYC, Intel Xeon).", "single points on a molecule, up to r²SCAN+rVV10, in VASP (86 atoms): 665 s on 32 vCPUs (Intel Xeon).", "single points on a molecule, up to PBE0, in VASP (86 atoms): 1,059 s on 32 vCPUs (Intel Xeon).", "r²SCAN single point on a molecule, to choose its spin, in VASP (43 atoms): 58 s on 16 vCPUs (Intel Xeon).", "rev-vdW-DF2 relaxation of a molecule in VASP, 2 runs (43 atoms): 425 to 1,560 s each on 16 vCPUs (AMD EPYC, Intel Xeon).", "rev-vdW-DF2 force constants of a molecule by finite differences in VASP, 6 runs (43 atoms): 1,813 to 2,630 s each on 16 vCPUs (AMD EPYC, Intel Xeon).", "single points on a molecule, up to r²SCAN+rVV10, in VASP (43 atoms): 355 s on 16 vCPUs (Intel Xeon).", "single points on a molecule, up to PBE0, in VASP (43 atoms): 294 s on 16 vCPUs (AMD EPYC)."]}